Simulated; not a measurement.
{"formula": "V2Mo2O11", "space_group": "R-3m", "property": "Seebeck coefficient against doping and temperature", "of": {"carriers": "holes"}, "method": {"name": "Boltzmann equation at a constant relaxation time, on r²SCAN's bands with spin–orbit coupling and without rVV10", "program": "The DFT code and BoltzTraP2 26.3.1", "known_error": "In our tests on 18 doped crystals with gaps under 1 eV in r²SCAN, it missed 76 measured coefficients by 24 μV/K in the median, and nine in ten by under 100. Our checks add no k-points between the lines that a note describes, so a value can occasionally be off by several times what they show, above all where many bands cross near an edge, as in a supercell."}, "notes": ["Each mass is that of one parabolic band with as many holes and the same conductivity or Seebeck coefficient. Those are of the holes alone, and count the undoped crystal's own among them.", "The values without an axis are for grains of all orientations side by side.", "While one sign of carrier conducts, the coefficient depends on how the relaxation time changes with energy, and not on its length. The second set of values has scattering in proportion to the density of states, which in doped crystals missed measurements by more, nearly always falling short, and sometimes had the wrong sign.", "Doping only moves the Fermi level in the static crystal's bands, which is crude at 10²¹ per cm³. Phonon drag and polarons are left out, and whether the crystal can be so doped or so heated isn't calculated."], "caution": "Some of these results are doubtful; see the notes after them.", "values": {"net_doping_per_cm3": [1e+18, 1e+19, 1e+20, 1e+21], "seebeck_coefficient_microvolt_per_K": {"300 K": [728, 530, 338, 173], "600 K": [808, 625, 427, 233], "900 K": [-263, 447, 462, 268]}, "seebeck_coefficient_with_scattering_by_density_of_states_microvolt_per_K": {"300 K": [624, 426, 231, 74], "600 K": [639, 550, 355, 174], "900 K": [-509, -72, 402, 227]}, "seebeck_coefficient_by_axis_microvolt_per_K": {"a": {"300 K": [722, 524, 332, 170], "600 K": [806, 622, 424, 230], "900 K": [-266, 446, 458, 263]}, "c": {"300 K": [813, 614, 413, 196], "600 K": [820, 650, 451, 251], "900 K": [-242, 456, 495, 302]}}, "conductivity_over_relaxation_time_1e18_per_ohm_m_s": {"300 K": [0.0088, 0.088, 0.86, 7.5], "600 K": [0.0062, 0.062, 0.61, 5.8], "900 K": [0.047, 0.061, 0.5, 4.7]}, "conductivity_over_relaxation_time_by_axis_1e18_per_ohm_m_s": {"a": {"300 K": [0.012, 0.12, 1.2, 10], "600 K": [0.0084, 0.083, 0.82, 7.7], "900 K": [0.061, 0.08, 0.66, 6.3]}, "c": {"300 K": [0.0019, 0.019, 0.2, 2.3], "600 K": [0.0019, 0.019, 0.19, 1.9], "900 K": [0.019, 0.022, 0.17, 1.7]}}, "undoped_seebeck_coefficient_microvolt_per_K": {"600 K": -496, "900 K": -367}, "undoped_seebeck_coefficient_with_scattering_by_density_of_states_microvolt_per_K": {"600 K": -763, "900 K": -518}, "undoped_seebeck_coefficient_by_axis_microvolt_per_K": {"a": {"600 K": -469, "900 K": -372}, "c": {"600 K": -626, "900 K": -332}}, "undoped_conductivity_over_relaxation_time_1e18_per_ohm_m_s": {"600 K": 0.0013, "900 K": 0.052}, "undoped_conductivity_over_relaxation_time_by_axis_1e18_per_ohm_m_s": {"a": {"600 K": 0.0016, "900 K": 0.067}, "c": {"600 K": 0.00069, "900 K": 0.021}}, "undoped_carriers_of_each_sign_per_cm3": {"600 K": 4.6e+16, "900 K": 2.2e+18}, "fermi_level_below_the_valence_band_top_eV": {"300 K": [-0.15, -0.09, -0.03, 0.04], "600 K": [-0.37, -0.25, -0.13, -0.01], "900 K": [-0.53, -0.43, -0.26, -0.07]}, "conductivity_mass_in_electron_masses": {"300 K": [3.2, 3.2, 3.3, 3.8], "600 K": [4.6, 4.6, 4.6, 4.9], "900 K": [5.7, 5.7, 5.7, 5.9]}, "seebeck_mass_in_electron_masses": {"300 K": [6.2, 6.2, 6.4, 7.6], "600 K": [6.4, 6.4, 6.4, 6.3], "900 K": [5.8, 5.8, 5.8, 5.7]}, "highest_power_factor_over_relaxation_time_1e10_W_per_m_K2_s": {"300 K": 22, "600 K": 31, "900 K": 34}, "doping_at_that_power_factor_per_cm3": {"300 K": 1e+21, "600 K": 1e+21, "900 K": 1e+21}, "seebeck_coefficient_at_that_power_factor_microvolt_per_K": {"300 K": 173, "600 K": 233, "900 K": 268}, "gap_of_these_bands_eV": 0.94}, "structure": {"cell": {"a": 5.393, "c": 24.456}, "sites": [["V", "6c", 0, 0, 0.1304], ["Mo", "6c", 0, 0, 0.387], ["O", "6c", 0, 0, 0.317], ["O", "9d", 0.5, 0, 0.5], ["O", "18h", 0.1559, 0.8441, 0.0795]], "relaxed_in": "r²SCAN+rVV10", "starting_structure": "a calculated one from the Open Quantum Materials Database"}, "ground_state": {"method": "r²SCAN+rVV10", "program": "dft", "energy_above_hull_meV_per_atom": 117, "magnetic_order": "none"}, "notes_on_the_results": {"notes": ["The undoped crystal's own electrons and holes change the coefficient by 10 μV/K or more up to 10¹⁸ per cm³ at 600 K and up to 10¹⁹ at 900 K, and the second set's often at heavier doping and lower temperature too. Those values, of which some even have their sign reversed, hang on the gap, and on giving electrons and holes the same relaxation time. r²SCAN usually makes a gap too narrow. HSE06 gives these bands a gap of 1.74 eV.", "The bands have a gap of 0.94 eV, against a gap of 0.96 eV without spin–orbit coupling.", "Within 0.3 eV of their top, the valence bands have maxima at the zone-boundary point k = (0, 0, 1.5) (one valley), at the zone-boundary point k = (0, 0.5, 1) (3 valleys, 0.04 eV lower) and at the zone-boundary point k = (0, 0, 1.5) (one valley, shared by 2 bands, 0.08 eV lower). Here k is in the reciprocal axes of the conventional cell. Valleys with a barrier of under 15 meV between them count as one. Where two bands cross, the interpolation can make the crossing look like a valley.", "The sums count the calculated bands' states within 1.2 eV of the band edges, with BoltzTraP2's limit on the Fermi function's argument (fd._FD_XMAX) set to 60. For the second set, our script finds the mean squared velocity at each energy in bins of 0.005 meV, on up to eight randomly shifted k-meshes.", "BoltzTraP2 interpolated the bands from 278 k-points that symmetry leaves distinct, and misses further points near the edges by about 1 meV. The crystal's lattice planes lie up to 8.2 Å apart, so each k-point near a band edge was put on a line of 16 across the zone, at right angles to those planes. As a check, the sums were repeated with lines of half as many, and with a Fourier series that is smoother from one line to the next, each time with other random shifts. That changes the given tables of Seebeck coefficients and conductivities by 2% or less, with a coefficient's size taken as at least 86 μV/K and at most 500.", "The undoped values hang on the gap, and the coefficient above all on the assumption that electrons and holes have the same relaxation time. At 600 K they hold only for a perfect crystal, since a real one's defects can outnumber so few carriers. At 300 K so few carriers cross the gap that they aren't given.", "The highest power factor is sought among the dopings of 10¹⁷ to 10²¹ per cm³ that give the coefficient the carriers' own sign, and leave the Fermi level within 0.5 eV of the gap. At 300, 600 and 900 K it is still rising at one of those limits.", "The remaining notes are on the crystal's structure and ground state.", "At its size, the gap in r²SCAN+rVV10 is typically 20 to 40% too narrow, by our tests, and can be under half the real one."]}, "run_times": {"this_property": ["r²SCAN single point, 2 runs (15 atoms): 6 s (49 k-points) and 24 s (196 k-points) on 4 vCPUs.", "r²SCAN single point with band energies (15 atoms, 108 k-points, bands at 90 k-points): 7 s on 16 vCPUs (AMD EPYC).", "r²SCAN single point with band energies (15 atoms, 108 k-points, bands at 26 k-points): 6 s on 4 vCPUs (AMD EPYC 9R45).", "r²SCAN+SOC single point with band energies, 3 runs (15 atoms, 108 k-points): from 10 s (bands at 8 k-points) to 30 s (bands at 122 k-points) on 16 vCPUs (AMD EPYC), summing to 54 s.", "r²SCAN+SOC single point with band energies (15 atoms, 108 k-points, bands at 158 k-points): 40 s on 16 vCPUs (Intel Xeon).", "BoltzTraP2, band interpolation and Boltzmann transport, 3 runs (15 atoms, 13 bands): from 12 s to 16 s (both of those: 278 irreducible k-points) on 4 vCPUs (AMD EPYC), summing to 42 s.", "BoltzTraP2, band interpolation and search for valleys (15 atoms, 13 bands, 126 irreducible k-points): 3 s on 4 vCPUs (AMD EPYC).", "Together these used 32 vCPU-minutes."]}}